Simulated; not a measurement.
{"formula": "InTe2", "space_group": "Cmcm", "property": "optical response and colour of a metal", "method": {"name": "r²SCAN+rVV10", "program": "dft", "known_error": "In our tests on 21 metals, its reflectance near 633 nm missed the measured one by 4 percentage points in the median, but by 19 to 28 in copper, TiN and AuAl₂, and in an earlier test by 38 in VN."}, "notes": ["The spectrum is that of independent particles, without local fields or spin–orbit coupling. The free electrons' damping isn't calculated, but taken as 0.1 eV. The transitions between bands are smeared by 0.1 eV, and their lifetimes, which would smooth peaks and dips, are left out.", "A reflectance is a flat surface's at normal incidence, and the colour is that of its mirror reflection in daylight. They and ε are means over polarisations. The film is free-standing and has that mean ε, and the sunlight is AM1.5G. The sphere is far smaller than the wavelength, and a value for a range is a mean over photon energy.", "The lowest plasmon is taken as the first energy at which ε₁ rises through zero with an ε₂ under 2, or under 5 if that zero is sharp. The strongest peak of energy loss can lie far higher. Over 8 eV ε₁ often grazes zero, so the plasmon can be many eV wide, and another zero could have counted. Its energy hasn't been tested against measurement."], "values": {"unscreened_plasma_energy_of_free_electrons_eV": 3.3, "least_unscreened_plasma_energy_over_polarisations_eV": 1.46, "polarisation_of_plasmon_and_onset": "along c", "lowest_plasmon_eV": 14.78, "interband_onset_eV": null, "reflectance_percent": {"450 nm": 53, "550 nm": 52, "633 nm": 50, "650 nm": 49}, "permittivity_at_633_nm": {"ε1": 9.8, "ε2": 21}, "interband_ε2": {"0.5 eV": 6.0, "0.75 eV": 18, "1 eV": 15, "1.25 eV": 16, "1.5 eV": 16, "2 eV": 22, "3 eV": 9.9, "5 eV": 8.6}, "colour_CIELAB": {"L*": 77, "a*": -1, "b*": -1, "C*": 1}, "sunlight_absorbed_by_an_opaque_piece_percent": 51, "daylight_through_a_10_nm_film_percent": 21, "width_of_hyperbolic_range_eV": 0.26, "absorption_of_a_small_sphere_in_water_um2_per_um3": {"400 to 700 nm": 14, "700 to 1350 nm": 4.0}, "mean_interband_ε2_from_800_to_2500_nm": 15}, "structure": {"cell": {"a": 4.268, "b": 14.565, "c": 5.943}, "sites": [["In", "4c", 0, 0.1635, 0.25], ["Te", "4c", 0, 0.5165, 0.25], ["Te", "4c", 0, 0.8053, 0.25]], "relaxed_in": "r²SCAN+rVV10", "starting_structure": "a calculated one from the Alexandria database"}, "ground_state": {"method": "r²SCAN+rVV10", "program": "dft", "energy_above_hull_meV_per_atom": 67, "magnetic_order": "none"}, "notes_on_the_results": {"notes": ["The free electrons' plasma energy is 3.30 eV (2.2 along a, 1.5 along b and 5.1 along c). The plasmon is given for light polarised along c, where the crystal conducts best. That polarisation's ε₁ first rises through zero at 0.96 eV, but with an ε₂ of 26 that is too damped to count as a plasmon. The lowest zero that is sharp, or has little loss, is the plasmon at 14.78 eV.", "Up to 8 eV, the mean ε₂ of the transitions between bands has local peaks of 20 at 1.1 eV, 22 at 2.1 eV and 14 at 4.2 eV. For light polarised along c, the ε₂ of the transitions between bands is already over 1 at 0.3 eV, the lowest energy that is looked at, so no onset is given. A clear window, in which it stays under 1 just above the plasmon, is looked for only where the plasmon lies under 5 eV.", "At 633 nm, by axis, ε is 13 + 14i along a, 4.3 + 25i along b and 12 + 25i along c. Depending on the polarisation, it reflects 44% along a, 55% along b and 53% along c, a contrast of 11 points.", "Between 0.5 and 5 eV, a small sphere of it in water absorbs with its most prominent peak at 3.24 eV, where its cross-section for each volume is 33 μm² per μm³ and ε is −3.1 + 8.6i for the polarisation that absorbs most. By 5 eV that cross-section has risen further, to 65. The sphere's plasmon needs ε₁ near −3.5 and a small ε₂.", "From 0.34 eV to 0.60 eV the crystal is hyperbolic: ε₁ is negative for one polarisation and positive for another, and in both larger in size than ε₂. The loss matters least at 0.41 eV, where ε is −6.9 + 8.3i along a, 14 + 5.6i along b and −106 + 48i along c. Its lower end is set by the positive ε₁, and just beyond it ε is 7.3 + 8.2i along b. Its upper end is set by the negative ε₁, and just beyond it ε is −24 + 26i along c."]}, "run_times": {"this_property": ["r²SCAN+rVV10 single point with independent-particle optics (6 atoms, 320 k-points, 51 empty bands): 40 min on 4 vCPUs (AMD EPYC)."]}}